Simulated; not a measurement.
{"formula": "LiNbO2", "space_group": "P6_3/mmc", "property": "relaxed structure and formation energy", "method": {"name": "r²SCAN", "program": "dft", "known_error": "On oxides and halides in our tests, it missed measured formation enthalpies by 0.07 eV per atom and volumes by 1% on average. Its competing phases and elements may have used one too. Put on one zero, their energies agreed within 0.13 meV per atom in nine of ten, but about one magnetic run in fifty ended in another state."}, "notes": ["A learned potential took the relaxation's first steps, and DFT finished it. No distortion of lower symmetry was looked for, except any that an order of spins or orbitals brings, so the crystal may be unstable against one.", "The hull is built from a list of measured and predicted phases of these elements, in the same method. Most of those were relaxed by a learned potential and then loosely by DFT, which in a few left the potential's cell as it was.", "In our tests the cohesive energies of 22 transition metals missed by 0.4 eV per atom on average, and a compound carries its elements' errors in proportion.", "The formation energy is relative to bcc Li, bcc Nb and O₂ molecules.", "The gap in r²SCAN is typically 20 to 30% too narrow, by our tests."], "structure": {"cell": {"a": 2.903, "c": 10.436}, "sites": [["Li", "2a", 0, 0, 0], ["Nb", "2c", "1/3", "2/3", 0.25], ["O", "4f", "1/3", "2/3", 0.6232]], "relaxed_in": "r²SCAN", "before_relaxation": {"source": "a measured one from the Crystallography Open Database", "space_group": "P6_3/mmc", "cell": {"a": 2.921, "c": 10.459}, "sites": [["Li", "2a", 0, 0, 0], ["Nb", "2c", "1/3", "2/3", 0.25], ["O", "4f", "1/3", "2/3", 0.6285]]}}, "values": {"formation_energy_eV_per_atom": -2.607, "energy_above_hull_meV_per_atom": 0, "cohesive_energy_eV_per_atom": 6.03, "band_gap_eV": 1.84, "gap_is_direct": true, "least_direct_gap_eV": 1.84, "density_g_per_cm3": 5.75, "volume_Å3_per_atom": 9.52, "magnetic_order": "none", "dimensions_of_bonding": 3, "is_polar": false, "nearest_neighbours_Å": {"Li–O": 2.11, "Nb–O": 2.14}, "neighbours": {"Li": "6 O at 2.11 Å [LiO₆ octahedron, angles 87 to 93°]", "Nb": "6 O at 2.14 Å and 6 Nb at 2.90 Å [NbO₆ trigonal prism]", "O": "3 Li at 2.11 Å and 3 Nb at 2.14 Å"}, "shortest_distances_of_other_pairs_Å": {"Li–Li": 2.9, "Li–Nb": 3.1}, "lowest_mixture_of_other_formulas": [{"formula": "Li3NbO4", "space_group": "I-43m", "share_of_atoms": 0.667, "formation_energy_eV_per_atom": -2.628, "structure_is_from": "the Materials Project"}, {"formula": "NbO", "space_group": "Pm-3m", "share_of_atoms": 0.333, "formation_energy_eV_per_atom": -2.218, "structure_is_from": "the Materials Project"}], "energy_above_that_mixture_meV_per_atom": -116}, "measured": ["Measured at an unlisted temperature: a = 2.921 Å and c = 10.459 Å (Physica C (Amsterdam) 235, 745, 1994; COD 1008671). The relaxed volume is 1.4% smaller. In the measured cell, the relaxed fractional coordinates put every atom within 0.06 Å of its measured place.", "Measured: volume 9.66 Å³/atom (diffraction)."], "notes_on_the_results": {"notes": ["Through its 6 O, Li shares edges with 6 Li and 6 Nb, and corners with 6 Nb. Through its 6 O, Nb shares edges with 6 Li and 6 Nb, and corners with 6 Li.", "Learned potentials relaxed some other structures of this formula and put them higher, and DFT didn't calculate them. The nearest is in space group R-3m, and is estimated to lie about 210 meV per atom higher.", "The relaxed crystal is itself among the listed phases, one from the Materials Project, and the Materials Project or the COD lists a sample in its space group.", "No moments survive from a start with parallel spins.", "The band gap is direct, at Γ."]}, "run_times": {"relaxation_and_ground_state": ["r²SCAN single point, 2 runs (8 atoms): 5 s (192 k-points, spin-polarised) and 6 s (676 k-points) on 4 vCPUs (Intel Xeon).", "r²SCAN relaxation (8 atoms, 192 k-points, 6 steps): 6 s on 4 vCPUs (Intel Xeon Platinum 8375C).", "r²SCAN single point with band energies, 2 runs (8 atoms, 192 k-points): 4 s (bands at 11 k-points) and 5 s (bands at 78 k-points) on 4 vCPUs (Intel Xeon).", "Together these used 1.7 vCPU-minutes."]}}